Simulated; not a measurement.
{"formula": "Y2CuAu3Ga4", "space_group": "P-4m2", "property": "Bader charges", "method": {"name": "r²SCAN, with Bader's analysis of the density", "program": "our DFT code", "known_error": "In our tests on over 100 crystals, our DFT code's and VASP's mean charges of an element differed by 0.01 e in the median, and by about 0.3 e at most, in perchlorates, where our DFT code's match a calculation with all the electrons."}, "notes": ["Sites are numbered by element in the order of the structure's list, and are given only where an element's atoms differ by 0.05 e or more.", "A Bader charge is not an oxidation state: in a salt it's usually smaller, and in an alloy it also counts how the atoms share the space.", "Our own script averages the atoms' charges, and gives any maximum of the density on a bond between two like atoms of a non-metal or metalloid to those atoms.", "Electrons between the atoms, as in an electride, count as an atom's unless the density has a maximum there.", "The values leave out spin–orbit coupling."], "values": {"mean_charges_e": {"Y": 1.8, "Cu": -0.28, "Au": -1.39, "Ga": 0.21}, "charges_of_unlike_sites_e": {"Au1": -1.18, "Au2": -1.49, "Ga1": 0.38, "Ga2": 0.38, "Ga3": 0.05}, "mean_basin_volumes_Å3": {"Y": 16.4, "Cu": 15.9, "Au": 25.8, "Ga": 15.9}}, "structure": {"cell": {"a": 4.205, "c": 10.715}, "sites": [["Y", "2g", 0, 0.5, 0.2408], ["Cu", "1a", 0, 0, 0], ["Au", "1b", 0.5, 0.5, 0], ["Au", "2g", 0, 0.5, 0.6403], ["Ga", "1c", 0.5, 0.5, 0.5], ["Ga", "1d", 0, 0, 0.5], ["Ga", "2g", 0, 0.5, 0.8716]], "relaxed_in": "r²SCAN", "starting_structure": "a calculated one from the Alexandria database"}, "ground_state": {"method": "r²SCAN", "program": "our DFT code", "energy_above_hull_meV_per_atom": 11, "magnetic_order": "none"}, "run_times": {"this_property": ["Our DFT code, r²SCAN single point with Bader charges (10 atoms, 432 k-points): 43 s on 4 vCPUs (AMD EPYC)."]}}